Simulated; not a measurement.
{"formula": "FrNi(SeO4)2", "space_group": "P-1", "property": "altermagnetism and spin splitting", "method": {"name": "r²SCAN+U (U = 2.4 eV on Ni)", "program": "dft", "known_error": "Its classing of a given order agreed with a second analysis for all 137 antiferromagnets in our tests, so it is as sure as the calculated order and structure."}, "notes": ["These values belong to the calculated collinear order, which may well not be the real one, and another order would have others.", "The values leave out spin–orbit coupling.", "The remaining notes are on the crystal's structure and ground state.", "Nearly all the compounds of Fr from which the hull is built are copies of like elements' compounds, so a missing competing phase is likelier than usual.", "In our tests on oxides, the gap in r²SCAN with a U missed measured ones by 0.5 eV on average, and was about as often too wide as too narrow.", "r²SCAN+U can choose the wrong magnetic order, or give one to a crystal that really has none."], "caution": "The crystal's structure or ground state is in some doubt; see the notes after the results.", "structure": {"cell": {"a": 4.843, "b": 4.917, "c": 9.747, "alpha": 89.72, "beta": 75.94, "gamma": 61.76}, "sites": [["Fr", "1a", 0, 0, 0], ["Ni", "1g", 0, 0.5, 0.5], ["Se", "2i", 0.462, 0.7654, 0.3231], ["O", "2i", 0.1116, 0.7547, 0.3776], ["O", "2i", 0.2438, 0.5248, 0.6208], ["O", "2i", 0.4052, 0.1103, 0.3715], ["O", "2i", 0.4267, 0.3063, 0.8498]], "relaxed_in": "r²SCAN+U (U = 2.4 eV on Ni)", "starting_structure": "a guess, made by putting other elements into another crystal's structure, with its cell estimated from like compounds, by learned potentials and a fit to DFT's volumes"}, "values": {"is_altermagnet": false, "largest_spin_moment_within_a_sphere_μB": 1.12}, "ground_state": {"method": "r²SCAN+U", "program": "dft", "energy_above_hull_meV_per_atom": 58, "magnetic_order": "antiferromagnetic", "kind_of_order_is_decided_in_this_method": false}, "notes_on_the_results": {"notes": ["In the calculated order, spins are opposed in all of the Ni–Ni pairs at 4.84 Å and in all at 4.92 Å. The real crystal's pattern can be another.", "It isn't an altermagnet, since a translation takes one spin's atoms to the other's, which makes the two spins' bands the same at every k-point. None of the orders that were searched is one.", "The remaining notes are on the crystal's structure and ground state.", "The crystal's relaxation began in space group R-3 with 12 atoms in the primitive cell, and didn't keep that symmetry.", "The magnetic order is undecided, since the lowest states are too close to rank with confidence."]}}